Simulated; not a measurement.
{"title": "Selective deposition: binding and first reactions of MoF₆ [molybdenum hexafluoride] on bare Ir(111)", "notation": "A star marks what is bound to the surface.", "series": [{"series": "Selective deposition: MoF₆ [molybdenum hexafluoride] on each surface", "what_changes": "the surface"}, {"series": "Selective deposition: each precursor on bare Ir(111)", "what_changes": "the precursor"}], "method": {"slab": "The slab was cut from the bulk crystal, with 4 atomic layers. The lowest 2 are held at the bulk's places. For this record DFT relaxed all but the 32 held atoms of the slab's 64 (Ir₆₄), in a periodic cell of 10.84 by 10.84 Å at 120° (1.02 nm²) that is 25 Å high.", "dft": "Plane-wave PAW DFT, with a cutoff of 570 eV (around which the plane waves fade out), a 3×3 mesh of k-points shifted from Γ by 0.5 and 0.5 of a step, Gaussian smearing of 0.2 eV and a dipole correction. Each gas is one molecule in a box, at the same cutoff. Structures were converged on r²SCAN+rVV10's own forces, to 0.03 eV/Å unless a doubt says otherwise, by our optimiser, in which a learned potential only chooses the next point. Each energy is then a single point with a search for lower electronic states, magnetic ones included. The values in optB88-vdW, rev-vdW-DF2 and RPBE are such single points on r²SCAN+rVV10's structures, and not those methods' own minima or saddles. RPBE has no dispersion term, so can put a state that dispersion binds, as it does a large adsorbed molecule, far too high.", "search_for_poses": "Poses of the whole molecule were proposed by the learned potential PET-MAD-S 1.6.0 and another learned potential, from 240 starts and by brief heating. DFT relaxed 6 of the lowest. The bound state is the lowest that stayed whole, of those and of the reactions' own starts, and a lower one may exist.", "search_for_reactions": "The sorts of reaction were chosen by rule, from the molecule's groups and the face's sites. Each was searched with the potential PET-MAD (PET-MAD-S 1.6, learned from r²SCAN without spin), with D3(BJ) added, from many docked starts at a few sites of each kind and from the lowest poses, by climbing from half-made bonds and by driving them. DFT followed the likeliest paths of the likeliest sorts, going by their tops and by how firmly their products are held. A product is its own path's, and a lower one may lie at another site. A saddle has a negative curvature in DFT, and was followed down on both sides. No barrier was searched for between the gas, the bound state and a path's own start. A lower path, or another reaction altogether, may exist.", "warnings": "The optimiser's points go through the program's interface for dynamics, which can warn of a trajectory's energy whenever the search jumps to an unrelated structure. A real change of electronic state at a given structure shows against its single point, and is then listed as a doubt.", "states": "All of these are r²SCAN+rVV10's, unless a key names another method. An atom's number is its place in the cell, and a bonded neighbour is any atom within about 1.3 times the sum of the covalent radii, which at a saddle can be a mere contact. Energies count from the surface before the step, with any arriving gas far away. An imaginary wavenumber is from DFT's curvature along a direction that the optimiser's model gave, so its size is a lower limit. Atoms' moments are Hirshfeld's. Where a molecule has no bound empty level, its LUMO is a state of its box. A d band's centre is taken from 10 eV below the Fermi level to 5 eV above. The dipole is the whole cell's, and is positive where its positive end is on top. Lists of vibrations hold the other atoms still, and so can give a smaller imaginary one. Positions are those of the molecule and the atoms that hold it, with the vacuum along +z."}, "known_errors": ["This method's transition states missed our check against measurements: r²SCAN+rVV10 put 18 of 19, mostly of small molecules on silicon and metals, lower against the gas than experiments do, and was off by 0.38 eV on average (76% of their mean size, or 3.7 decades in a rate at 250 °C), and rev-vdW-DF2 by 0.30 eV (59%). A second check judged r²SCAN+rVV10's mean errors by pass marks that we fixed beforehand. Its measurements are mostly of small molecules, and its desorptions mostly of weakly bound ones, near 200 K. The 55 free-energy barriers to desorption from metals were 22% off, mostly too high, which passes, but is no better than guessing one value for all (rev-vdW-DF2 was 30% off, mostly too low, and misses). Without Au and Ag r²SCAN+rVV10's error is 32%, which would miss. The 31 on bare oxides and graphite were 18% off, which passes (rev-vdW-DF2 was 29% off, and misses). The 20 prefactors of desorption were 1.5 decades off, mostly too high, which only just passes, but is no better than guessing one value for all. The 16 free-energy barriers to a first reaction on metals were 26% off, mostly too low, which misses (rev-vdW-DF2 was 26% off, mostly too low, and misses). The 14 free-energy barriers to a layer's decomposition on metals were 51% off, mostly too high, which misses, and is no better than guessing one value for all (rev-vdW-DF2 was 50% off, and misses). The worst was four times too high, in a perfect layer that left its fragments no free site, and 3 more layers gave no value. The 10 chances that a precursor reacts at a collision were 4.2 decades off, too high in 8, which misses, and is no better than guessing one value for all (rev-vdW-DF2 was 4.0 decades off, too high in 8, and misses). About half of those references are our estimates from the dose that saturates a face, whereas the calculation is for its best site. The 12 chances that H₂ or CH₄ reacts at a collision with a metal were 1.6 decades off, too high in 12, which passes (rev-vdW-DF2 was 1.0 decades off, too high in 10, and passes). The 43 full layers' densities were 27% off, which misses. On metals the outcome was right for 42 of 43 molecules that react on heating, and 18 of 27 that leave whole, which misses. Another 5 of its slowest cases hadn't ended. No rate was checked for a precursor of Mo, Ru or Hf, on a native oxide, or for any precursor on a layer.", "In r²SCAN+rVV10, 39 bound states moved by 0.02 eV on average (1% of the binding), and by 0.2 eV at most. The tops of 34 fastest reactions moved by 0.11 eV (11% of the barrier): four were lower by 0.1 to 0.5 eV, and three were higher, the worst by 0.8 and 1.2 eV. Once a slower reaction's top fell by 0.5 eV, which made it the fastest. Both searches share their potentials and their rules for sites, so they can miss the same path.", "Outside the rates, energies are electronic ones, extrapolated to no smearing, with no zero-point, thermal or entropy terms and no spin–orbit coupling. They hold for this slab and coverage, and the slab's size wasn't varied for this case.", "The face is one ideal slab, without steps, defects or impurities other than any that its description names, and it carries one such molecule in each cell.", "These are calculated steps on ideal slabs, and no forecast of whether or where a film grows, even where the methods agree. A rule that we built on such steps called 22 of 50 published cases of selective deposition rightly (44%), where always saying “no selectivity” gets 25."], "binding": {"value": {"quantity": "adsorption energy, which is negative where it binds. With its sign turned it's the barrier to desorption, if none lies in the way of adsorption", "eV": {"r²SCAN+rVV10": -1.14, "optB88-vdW": -0.63, "rev-vdW-DF2": -0.46, "RPBE": 0.51}, "agreement": "The slab's 3 methods with dispersion agree on the sign, and span 0.68 eV, or 60% of r²SCAN+rVV10's value. RPBE, without dispersion, has the opposite sign to r²SCAN+rVV10."}, "held_by": "3 bonds between its F and the face's Ir", "shortest_distances_Å": {"its F to the face's Ir": 2.19}, "its_most_stretched_bond": "Mo–F, by 8%", "states": {"the surface alone": {"bonded_neighbours_Å": {"Ir49": "9 Ir at 2.68 to 2.71", "Ir61": "9 Ir at 2.68 to 2.71"}, "bader_charges_e": {"Ir49": -0.07, "Ir61": -0.07}, "work_function_eV": 5.63, "d_band_centres_from_the_fermi_level_eV": {"Ir49": -2.39, "Ir61": -2.39}, "dipole_e_Å": 0.01}, "the free molecule": {"bonded_neighbours_Å": {"Mo65": "F70 1.83, F71 1.83, F67 1.83, F69 1.83, F68 1.83, F66 1.83", "F68": "Mo65 1.83", "F69": "Mo65 1.83"}, "bader_charges_e": {"Mo65": 3.25, "F68": -0.54, "F69": -0.54}, "homo_lumo_gap_eV": {"r²SCAN+rVV10": 4.87}}, "the bound molecule": {"bonded_neighbours_Å": {"Ir49": "F68 2.22, 9 Ir at 2.68 to 2.76", "Ir61": "F69 2.19, 9 Ir at 2.68 to 2.76", "Mo65": "F67 1.82, F71 1.83, F70 1.85, F66 1.96, F68 1.96, F69 1.98", "F68": "Mo65 1.96, Ir49 2.22", "F69": "Mo65 1.98, Ir61 2.19"}, "bader_charges_e": {"Ir49": 0.13, "Ir61": 0.15, "Mo65": 2.87, "F68": -0.66, "F69": -0.67, "sum over the atoms from the gas": -0.81}, "moments_muB": {"cell": 1.0, "Ir49": 0.0, "Ir61": -0.01, "Mo65": 0.83, "F68": 0.02, "F69": 0.03}, "work_function_eV": 6.12, "dipole_e_Å": -0.26}}, "vibrations": {"method": "r²SCAN+rVV10, harmonic, with imaginary wavenumbers written as negative", "moving_atoms": "F6Mo", "zero_point_energy_less_the_reactants_eV": -0.02, "wavenumbers_per_cm": [706, 686, 674, 490, 455, 377, 301, 294, 272, 255, 234, 221, 175, 163, 136, 107, 98, 86, 58, 46, 38]}, "positions_Å": "Ir49 0.03 6.25 12.59; Ir50 -1.36 8.64 12.59; Ir61 -2.74 6.25 12.60; Mo65 -1.40 7.02 16.04; F66 -1.31 8.54 14.81; F67 -1.29 5.39 16.86; F68 -0.04 6.34 14.81; F69 -2.73 6.26 14.78; F70 -0.13 7.75 17.18; F71 -2.76 7.93 16.86"}, "reactions": [{"sort": "scission of its Mo–F bond", "equation": "MoF₆ → MoF₅* + F*", "reacting_bonds": {"where_the_path's_search_began": "with the molecule's Mo brought to an Ir atom bonded to nine Ir, and its F to an Ir atom bonded to nine Ir", "bonds_to_break": ["Mo65–F67"], "pairs_that_the_search_drew_together": ["Mo65–Ir52", "F67–Ir51"]}, "outcome": "One saddle was found on the path.", "doubts": ["Some of these results are doubtful; see the notes after them."], "values": [{"quantity": "barrier, from the bound molecule to the highest saddle", "eV": {"r²SCAN+rVV10": 0.35, "optB88-vdW": 0.4, "rev-vdW-DF2": 0.36, "RPBE": 0.78}, "agreement": "The slab's 3 methods with dispersion span 0.05 eV, or 14% of r²SCAN+rVV10's value."}, {"quantity": "energy of the highest saddle, from the reactants apart", "eV": {"optB88-vdW": -0.23, "rev-vdW-DF2": -0.1, "RPBE": 1.29}}, {"quantity": "reaction energy with all the products on the surface, from the reactants apart", "eV": {"optB88-vdW": -0.27, "rev-vdW-DF2": -0.14, "RPBE": 1.2}}], "states": [{"state": "the path's start", "is": "a minimum", "energy_eV": -0.99, "lengths_Å": {"Mo65–F67": 2.23, "Mo65–Ir52": 2.37, "F67–Ir51": 2.07}, "bonded_neighbours_Å": {"Ir51": "F67 2.07, 9 Ir at 2.67 to 2.76", "Ir52": "Mo65 2.37, 9 Ir at 2.71 to 2.82", "Mo65": "F66 1.84, F70 1.85, F68 1.86, F71 2.11, F69 2.13, F67 2.23, Ir52 2.37", "F67": "Ir51 2.07, Mo65 2.23"}, "bader_charges_e": {"Ir51": 0.23, "Ir52": -0.26, "Mo65": 2.64, "F67": -0.63, "sum over the atoms from the gas": -0.92}, "work_function_eV": 6.59, "dipole_e_Å": -0.53, "other_bonds_since_the_reactants": "Ir53–F71 and Ir56–F69 formed"}, {"state": "the saddle", "is": "a saddle", "lengths_Å": {"Mo65–F67": 3.24, "Mo65–Ir52": 2.34, "F67–Ir51": 1.94}, "imaginary_wavenumber_per_cm": 46, "bonded_neighbours_Å": {"Ir51": "F67 1.94, 9 Ir at 2.67 to 2.76", "Ir52": "Mo65 2.34, 9 Ir at 2.72 to 2.83", "Mo65": "F68 1.84, F70 1.86, F71 1.89, F66 2.02, F69 2.13, Ir52 2.34, Ir53 3.25", "F67": "Ir51 1.94"}, "bader_charges_e": {"Ir51": 0.33, "Ir52": -0.23, "Mo65": 2.5, "F67": -0.59, "sum over the atoms from the gas": -1.07}, "work_function_eV": 6.38, "dipole_e_Å": -0.41, "other_bonds_since_the_reactants": "Ir49–F66, Ir53–Mo65 and Ir56–F69 formed"}, {"state": "the path's end", "is": "a minimum", "lengths_Å": {"Mo65–F67": 3.32, "Mo65–Ir52": 2.35, "F67–Ir51": 1.94}, "bonded_neighbours_Å": {"Ir51": "F67 1.94, 9 Ir at 2.67 to 2.76", "Ir52": "Mo65 2.35, 9 Ir at 2.73 to 2.84", "Mo65": "F68 1.83, F70 1.85, F71 1.85, F66 2.05, F69 2.16, Ir52 2.35", "F67": "Ir51 1.94"}, "bader_charges_e": {"Ir51": 0.34, "Ir52": -0.24, "Mo65": 2.5, "F67": -0.58, "sum over the atoms from the gas": -1.04}, "work_function_eV": 6.38, "dipole_e_Å": -0.42, "other_bonds_since_the_reactants": "Ir49–F66 and Ir56–F69 formed"}], "vibrations_at_its_top": {"method": "r²SCAN+rVV10, harmonic, with imaginary wavenumbers written as negative", "moving_atoms": "F6Mo", "zero_point_energy_less_the_reactants_eV": -0.01, "wavenumbers_per_cm": [697, 631, 586, 520, 449, 416, 368, 335, 314, 310, 263, 223, 190, 152, 145, 125, 109, 86, 75, 64, -38]}, "positions_Å": {"the saddle": "Ir49 -0.02 6.28 12.59; Ir51 2.70 1.53 12.61; Ir52 1.35 3.90 12.75; Ir53 2.74 6.32 12.57; Ir56 4.08 3.93 12.61; Mo65 1.57 4.52 15.00; F66 0.20 5.98 14.75; F67 2.63 1.49 14.55; F68 2.20 3.58 16.46; F69 3.61 4.02 14.62; F70 -0.02 3.73 15.54; F71 2.53 6.14 15.16", "the path's end": "Ir49 -0.01 6.27 12.59; Ir51 2.71 1.53 12.61; Ir52 1.35 3.91 12.77; Ir56 4.07 3.93 12.61; Mo65 1.53 4.47 15.05; F66 0.21 6.01 14.70; F67 2.69 1.40 14.54; F68 2.11 3.33 16.35; F69 3.61 4.04 14.63; F70 -0.11 3.82 15.59; F71 2.46 6.01 15.50"}, "notes_on_the_results": {"doubts": ["Its product is only a shoulder just past the saddle, and no settled form of it was found.", "At the path's start Mo65–F67 parted already. No saddle was located for that, and one may lie higher.", "At the saddle none of the step's own bonds is clearly forming or breaking: each is either well beyond a bond's length or little changed by the unstable mode, in which F71 moves most. So it's either a very loose saddle or that of another motion on the way, such as a group's turning. Values that rest on it are this path's, and a better path may lie lower."]}}], "rates": {"about": "Rates are by transition-state theory, from each named method's energies on r²SCAN+rVV10's structures, with a value for each temperature. The spread is the range of the methods' logarithms. rev-vdW-DF2 and optB88-vdW are close kin, so their agreement shows little. Gases are ideal, with their translation, rigid rotation, symmetry number and spin. Calculated vibrations are r²SCAN+rVV10's harmonic ones, of the whole molecule and of the surface's light atoms that it engages. A small imaginary one counts as real, and any under 50 cm⁻¹ is raised to that. Every site is taken to cover 0.2 nm², to match the calculated one, to ignore its neighbours and to trap each molecule that strikes it while it's empty. Desorption follows from that by detailed balance. “At once” marks a constant over kT/h, about 10¹³ s⁻¹, where this theory fails and no spread is given. A reaction's rate is how fast an unreacted site is converted for good, if that were its only reaction. A product can fall back until its by-product leaves, or until a further step uses it up, which is assumed to take a second. Only the time that a site spends unreacted is counted, so a rate can exceed that step's. The rate includes the wait for a molecule, so it can't exceed the collisions, and methods that all reach that limit may still differ on the barrier. Tunnelling, other conformers and a weakly bound molecule's free gliding are left out, so the spread isn't the whole error. These are single steps on an ideal face, and not rates of growth.", "celsius": [150, 250, 350, 450], "gas_pressure_Pa": 10, "log10_collisions_with_a_site_per_second": [4.2, 4.2, 4.2, 4.1], "the_whole_molecule": {"vibrations": "calculated", "entropy_of_adsorption_J_per_mol_K_at_250_C_and_1_bar": -148, "desorption": {"log10_prefactor_per_second_at_250_C": 15.7, "arrhenius_activation_energy_eV_at_250_C": {"r²SCAN+rVV10": 1.05, "rev-vdW-DF2": 0.37, "optB88-vdW": 0.55}, "log10_rate_constant_per_second": {"r²SCAN+rVV10": [3.1, 5.6, 7.2, 8.3], "rev-vdW-DF2": [11.3, 12.2, 12.7, 13.1], "optB88-vdW": [9.2, 10.4, 11.3, 11.8], "spread": [8.2, 6.6, 5.5, 4.8]}}, "log10_share_of_sites_taken_if_it_did_not_react": {"r²SCAN+rVV10": [0.0, -1.4, -3.0, -4.2], "rev-vdW-DF2": [-7.0, -8.0, -8.6, -9.0], "optB88-vdW": [-4.9, -6.2, -7.1, -7.7], "spread": [7.0, 6.6, 5.6, 4.8]}}, "reactions": [{"equation": "MoF₆ → MoF₅* + F*", "note": "By r²SCAN+rVV10 at 150 °C its product mostly falls back, so its rate rests on the assumed further step, and would be higher if that is quicker, as when its parts move apart on the metal or one of them desorbs.", "vibrations": "calculated", "over_its_transition_state_from_the_bound_molecule": {"log10_prefactor_per_second_at_250_C": 11.5, "arrhenius_activation_energy_eV_at_250_C": {"r²SCAN+rVV10": 0.35, "rev-vdW-DF2": 0.36, "optB88-vdW": 0.41}, "log10_rate_constant_per_second": {"r²SCAN+rVV10": [7.3, 8.1, 8.7, 9.1], "rev-vdW-DF2": [7.3, 8.1, 8.6, 9.0], "optB88-vdW": [6.7, 7.6, 8.2, 8.7], "spread": [0.6, 0.5, 0.5, 0.4]}}, "log10_reverse_rate_constant_per_second": {"r²SCAN+rVV10": [12.2, 12.2, 12.2, 12.2], "rev-vdW-DF2": [11.8, 11.9, 12.0, 12.0], "optB88-vdW": [11.8, 11.9, 11.9, 12.0], "spread": [0.4, 0.3, 0.3, 0.2]}, "log10_rate_of_first_reaching_its_product_per_site_per_second": {"r²SCAN+rVV10": [4.2, 4.2, 4.1, 4.1], "rev-vdW-DF2": [0.2, 0.1, 0.1, 0.1], "optB88-vdW": [1.8, 1.4, 1.1, 1.0], "spread": [4.0, 4.1, 4.0, 4.0]}, "log10_rate_per_site_per_second": {"r²SCAN+rVV10": [-4.9, -5.4, -6.5, -7.3], "rev-vdW-DF2": [-11.6, -11.8, -11.9, -12.0], "optB88-vdW": [-10.0, -10.5, -10.8, -11.0], "spread": [6.7, 6.4, 5.4, 4.7]}}]}, "run_times": ["placing of the adsorbate's starts, by geometry alone: 5 s on 4 vCPUs (Intel Xeon).", "relaxations with a learned potential, and not DFT, 2 runs (71 atoms): 2 to 24 s each on one shared H100.", "anneals by molecular dynamics, and relaxations with a learned potential, and not DFT, 2 runs (71 atoms): 35 to 60 s each on one shared H100.", "search for poses with the learned potential PET-MAD-S 1.6.0 and D3 (71 atoms): 919 s on 16 vCPUs (AMD EPYC).", "r²SCAN+rVV10 relaxation, with the learned potential PET-MAD choosing the steps, 10 runs (64 to 71 atoms): 151 to 983 s each on 16 vCPUs (AMD EPYC, Intel Xeon).", "r²SCAN+rVV10 single point, with a search for lower electronic states, 8 runs (64 to 71 atoms): 524 to 3,127 s each on 16 vCPUs (AMD EPYC, Intel Xeon).", "r²SCAN+rVV10 relaxation of a molecule in the DFT code, with the learned potential PET-MAD choosing the steps (7 atoms): 32 s on 8 vCPUs (AMD EPYC).", "r²SCAN+rVV10 single point of a molecule in the DFT code, with a search for lower electronic states (7 atoms): 32 s on 8 vCPUs (AMD EPYC).", "search for the step's paths with the learned potential PET-MAD and D3(BJ) (71 atoms): 3,420 s on 16 vCPUs (AMD EPYC).", "r²SCAN+rVV10 search for saddles and their ends in the DFT code, with the learned potential PET-MAD choosing the steps (71 atoms): 4,419 s on 32 vCPUs (Intel Xeon).", "rev-vdW-DF2 single point of a molecule in the DFT code, with a search for lower electronic states (7 atoms): 16 s on 8 vCPUs (AMD EPYC).", "optB88-vdW single point of a molecule in the DFT code, with a search for lower electronic states (7 atoms): 19 s on 8 vCPUs (AMD EPYC).", "RPBE single point of a molecule in the DFT code, with a search for lower electronic states (7 atoms): 15 s on 8 vCPUs (AMD EPYC).", "rev-vdW-DF2 single point, with a search for lower electronic states, 2 runs (64 to 71 atoms): 335 to 1,993 s each on 16 vCPUs (AMD EPYC, Intel Xeon).", "optB88-vdW single point, with a search for lower electronic states, 2 runs (64 to 71 atoms): 295 to 553 s each on 16 vCPUs (AMD EPYC, Intel Xeon).", "RPBE single point, with a search for lower electronic states, 2 runs (64 to 71 atoms): 245 to 1,942 s each on 16 vCPUs (AMD EPYC, Intel Xeon).", "rev-vdW-DF2 single points on 3 structures in the DFT code, with a search for lower electronic states (71 atoms): 5,472 s on 16 vCPUs (Intel Xeon).", "optB88-vdW single points on 3 structures in the DFT code, with a search for lower electronic states (71 atoms): 4,494 s on 16 vCPUs (Intel Xeon).", "RPBE single points on 3 structures in the DFT code, with a search for lower electronic states (71 atoms): 4,364 s on 16 vCPUs (Intel Xeon).", "r²SCAN+rVV10 force constants by finite differences in the DFT code, 3 runs (71 atoms): 5,097 to 7,866 s each on 16 vCPUs (Intel Xeon).", "r²SCAN+rVV10 force constants by finite differences in the DFT code (7 atoms): 161 s on 8 vCPUs (AMD EPYC).", "r²SCAN+rVV10 relaxation, with the learned potential PET-MAD choosing the steps, 2 runs (71 atoms): 855 to 1,049 s each on 32 vCPUs (AMD EPYC).", "r²SCAN+rVV10 single point, with a search for lower electronic states, 2 runs (71 atoms): 494 to 555 s each on 32 vCPUs (AMD EPYC).", "r²SCAN+rVV10 force constants by finite differences in the DFT code (71 atoms): 7,369 s on 32 vCPUs (Intel Xeon).", "rev-vdW-DF2 single point, with a search for lower electronic states (71 atoms): 244 s on 32 vCPUs (AMD EPYC).", "optB88-vdW single point, with a search for lower electronic states (71 atoms): 312 s on 32 vCPUs (AMD EPYC).", "RPBE single point, with a search for lower electronic states (71 atoms): 457 s on 32 vCPUs (AMD EPYC)."]}